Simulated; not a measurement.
{"formula": "Fe2SiO4", "space_group": "Pnma", "property": "lattice thermal conductivity", "of": {"temperature_K": 300}, "method": {"name": "the phonons' Boltzmann equation with three-phonon, four-phonon and isotope scattering but none by spins, and wave-like tunnelling between branches, on forces from r²SCAN+U", "program": "The DFT code, phono3py 4.13 and FourPhonon 1.3, with our own scripts for the force constants", "known_error": "In our test of r²SCAN near 300 K on 44 crystals that are bonded in three dimensions, it lay typically 13% above single crystals' measured values and 50% above polycrystals', and one in ten was off by a factor of 2. None of those was a metal or a magnet, or held hydrogen."}, "notes": ["The conductivity is a mean over directions, for the perfect lattice as it is at 0 K, whether or not that survives to this temperature.", "The force constants were fitted to the forces in 50 randomly displaced supercells, with Born charges found by perturbation theory with PBEsol+U, on the crystal as relaxed in that, with a U of 3.5 eV on Fe.", "The forces are those of the antiferromagnetic state that was calculated, at 0 K. Heat that the spins carry is left out, and so is their scattering of phonons. That scattering would lower the lattice's part, above all where the spins are disordered. In our test at 300 K, MnF₂, MnO and MnTe, and NiO and Fe₂O₃ with a U, came out at 0.7 to 1.4 times their measured conductivities, but Cr₂O₃ at 3.4 times.", "The strongest bonds set the cubic forces' share, which says little of a loosely held atom.", "The carriers' medians are weighted by the heat that each mode carries, and that of the free path needn't be the product of the other two. These medians follow whichever modes still carry the heat, so more scattering can raise them.", "The carriers' speed along a direction is only its part that way, and the figures that name no direction are of the mean.", "Branches are counted from the lowest at each wavevector.", "The phonons' mesh has 189 wavevectors, and a listed mode's share of the heat is that of all its equivalent wavevectors together. The modes nearest Γ also stand for the longer waves that the mesh misses, so their shares, and those of the lowest frequencies, depend on the mesh.", "Tunnelling between branches is in the conductivity, and is left out of the shares of the heat and of the medians.", "The grains' walls are taken to scatter every phonon. The values by axis within one grain have the bulk crystal's tunnelling.", "An element's sites are numbered in the order in which the structure lists them.", "The heat capacity and the diffusivity too are the vibrations' alone.", "Wavevectors q are in the reciprocal axes of the conventional cell.", "The remaining notes are on the crystal's structure and ground state.", "In our tests on oxides, the gap in r²SCAN with a U missed measured ones by 0.5 eV on average, and was about as often too wide as too narrow.", "r²SCAN+U can choose the wrong magnetic order, or give one to a crystal that really has none."], "caution": "The crystal's structure or ground state is in some doubt; see the notes after the results.", "structure": {"cell": {"a": 10.501, "b": 6.102, "c": 4.833}, "sites": [["Fe", "4a", 0, 0, 0], ["Fe", "4c", 0.22, 0.25, 0.4846], ["Si", "4c", 0.4024, 0.25, 0.9306], ["O", "4c", 0.0461, 0.25, 0.709], ["O", "4c", 0.4087, 0.25, 0.2671], ["O", "8d", 0.1664, 0.5365, 0.291]], "relaxed_in": "r²SCAN+U (U = 2.5 eV on Fe)", "starting_structure": "a measured one from the Crystallography Open Database"}, "values": {"conductivity_W_per_m_K": 4.0, "conductivity_by_axis_W_per_m_K": {"a": 2.1, "b": 5.2, "c": 4.7}, "isotopically_pure_conductivity_W_per_m_K": 4.0, "conductivity_in_100_nm_grains_W_per_m_K": 3.3, "conductivity_by_axis_within_one_100_nm_grain_W_per_m_K": {"a": 1.8, "b": 4.3, "c": 3.7}, "frequency_below_which_heat_is_carried_in_100_nm_grains_cm-1": {"50%": 86, "90%": 239}, "percent_of_heat_by_the_lowest_three_branches_in_100_nm_grains": 51, "lattice_thermal_diffusivity_mm2_per_s": 1.5, "isochoric_heat_capacity_MJ_per_m3_K": 2.71, "heat_carriers": {"median_free_path_nm": 15, "median_speed_km_per_s": 3.3, "median_lifetime_ps": 4.4, "percent_of_heat_capacity_that_carries_half_the_heat": 1.1}, "heat_carriers_along_the_best_direction": {"median_speed_km_per_s": 2.6, "median_lifetime_ps": 3.9, "percent_of_heat_capacity_that_carries_half_the_heat": 0.97}, "heat_carriers_along_the_worst_direction": {"median_speed_km_per_s": 2.2, "median_lifetime_ps": 5.1, "percent_of_heat_capacity_that_carries_half_the_heat": 0.33}, "frequency_below_which_heat_is_carried_cm-1": {"50%": 75, "90%": 214}, "percent_of_heat_by_frequency_cm-1": {"0 to 50": 24, "50 to 100": 45, "100 to 150": 15, "150 to 200": 5, "200 to 250": 4, "250 to 300": 2, "300 to 350": 1, "over 350": 4}, "percent_of_heat_by_branch": {"1": 20, "2": 22, "3": 13, "4": 15, "5": 4, "6": 2, "7 to 84": 23}, "modes_that_carry_the_most_heat": [{"branch": 4, "at": "q = (0, 0, 1/9)", "equivalent_wavevectors": 2, "frequency_cm-1": 59, "speed_km_per_s": 7.5, "lifetime_ps": 18, "percent_of_heat": 6.2}, {"branch": 2, "at": "q = (0, 1/7, 1/9)", "equivalent_wavevectors": 4, "frequency_cm-1": 45, "speed_km_per_s": 4.0, "lifetime_ps": 29, "percent_of_heat": 5.4}, {"branch": 3, "at": "q = (0, 1/7, 0)", "equivalent_wavevectors": 2, "frequency_cm-1": 58, "speed_km_per_s": 7.2, "lifetime_ps": 11, "percent_of_heat": 3.6}, {"branch": 3, "at": "q = (1/3, 0, 1/9)", "equivalent_wavevectors": 4, "frequency_cm-1": 47, "speed_km_per_s": 3.5, "lifetime_ps": 18, "percent_of_heat": 3.2}, {"branch": 1, "at": "q = (1/3, 1/7, 1/9)", "equivalent_wavevectors": 8, "frequency_cm-1": 49, "speed_km_per_s": 3.1, "lifetime_ps": 11, "percent_of_heat": 2.5}, {"branch": 4, "at": "q = (0, 1/7, 1/9)", "equivalent_wavevectors": 4, "frequency_cm-1": 75, "speed_km_per_s": 6.6, "lifetime_ps": 4.7, "percent_of_heat": 2.4}, {"branch": 2, "at": "q = (1/3, 1/7, 1/9)", "equivalent_wavevectors": 8, "frequency_cm-1": 55, "speed_km_per_s": 3.8, "lifetime_ps": 6.4, "percent_of_heat": 2.2}, {"branch": 1, "at": "q = (1/3, 1/7, 0)", "equivalent_wavevectors": 4, "frequency_cm-1": 45, "speed_km_per_s": 3.3, "lifetime_ps": 13, "percent_of_heat": 2.1}], "heat_capacity_weighted_anharmonic_linewidth_percent_of_frequency": 3.2, "cubic_forces_at_classical_thermal_displacements_percent_of_harmonic": 14, "four_phonon_percent_of_heat_carrying_phonons_scattering": 10, "tunnelling_percent_of_conductivity": 14}, "measured": ["Measured: thermal conductivity 3 W/(m K) (fayalite, 293 K).", "Measured: thermal conductivity 3.5 W/(m K) (296 K).", "Measured: thermal conductivity 3.5 W/(m K) (fayalite, 298 K, average of literature measurements, mostly 20-35 C).", "Measured: thermal conductivity 3 W/(m K) (polycrystal, 94% dense, 295 K, quoted from Takeda et al.).", "Measured: thermal conductivity 3.16 W/(m K) (fayalite, 293 K)."], "ground_state": {"method": "r²SCAN+U", "program": "dft", "energy_above_hull_meV_per_atom": 0, "magnetic_order": "antiferromagnetic"}, "notes_on_the_results": {"notes": ["The conductivity would be 11% higher without four-phonon scattering, and unchanged in the relaxation-time approximation.", "Our own correction for the longest sound waves, which phono3py's mesh samples poorly, gives 12% of the conductivity.", "Tunnelling isn't calculated again for the mean values without four-phonon scattering, with one isotope of each element and in grains, but is held at 0.57 W/(m K).", "By the fitted force constants, the lowest optical mode at Γ is 45 cm⁻¹, moving the atoms mostly along b, with 52% of its kinetic energy on Fe (36% on Fe1 and 16% on Fe2), 34% on O (24% on O3) and 14% on Si; and the lowest mode of the waves that double the cell, at q = (1/2, 0, 0), is 36 cm⁻¹, moving the atoms mostly along b, with 51% of its kinetic energy on Fe (30% on Fe1 and 21% on Fe2), 35% on O (21% on O3) and 14% on Si. Under 40 cm⁻¹ the fit can be off by tens of cm⁻¹, and can hide a weak instability.", "A separate calculation of its harmonic spectrum, by frozen waves, found no imaginary mode at its own wavevectors.", "The remaining notes are on the crystal's structure and ground state.", "The lowest calculated mixture of competing phases rests on the fitted energy of Fe, with which that metal's compounds are usually off by 0.1 eV for each of its atoms, and seldom by over 0.3. Alloys and other metal-rich compounds of Fe are left out in r²SCAN+U, and one of them might lower the mixture."]}, "run_times": {"this_property": ["Drawing of randomly displaced supercells: 2 s on 4 vCPUs (Intel Xeon).", "r²SCAN+U single point, 27 runs (spin-polarised): from 54 s (112 atoms, 2 k-points) to 6.4 min (140 atoms, 6 k-points) on 16 vCPUs, summing to 79 min.", "r²SCAN+U single point, 21 runs (spin-polarised): from 4.1 min (112 atoms, 3 k-points) to 15 min (84 atoms, 2×2×2 k-mesh) on 4 vCPUs, summing to 2.3 h.", "r²SCAN+U single point, 6 runs (spin-polarised): from 5 s (140 atoms, 2 k-points) to 9 s (112 atoms, 2×2×2 k-mesh) on one H100 GPU, summing to 42 s.", "PBEsol+U single point (28 atoms, 36 k-points, spin-polarised): 3 s on one H100 GPU.", "PBEsol+U single point, 2 runs (28 atoms, spin-polarised): 17 s (36 k-points) and 44 s (120 k-points) on 4 vCPUs.", "PBEsol+U search for the lowest filling of the orbitals (28 atoms, 8 k-points, spin-polarised, light settings): 68 s on 4 vCPUs (Intel Xeon Platinum 8375C).", "PBEsol+U relaxation (28 atoms, 36 k-points, spin-polarised, 6 steps): 31 s on 4 vCPUs (AMD EPYC).", "PBEsol+U single point with band energies (28 atoms, 120 k-points, bands at 93 k-points, spin-polarised): 28 s on 16 vCPUs (AMD EPYC).", "PBEsol+U single point with band energies (28 atoms, 120 k-points, bands at 10 k-points, spin-polarised): 40 s on 4 vCPUs (AMD EPYC 9R45).", "PBEsol+U DFPT permittivity and Born charges with their ground state (28 atoms, 48 k-points, 192-point k-mesh for the field's response in a reduced basis, spin-polarised): 4.1 min on 16 vCPUs (AMD EPYC).", "phono3py and FourPhonon, phonon Boltzmann transport with three-phonon scattering and randomly sampled four-phonon processes, after a fit of force constants to given forces (28 atoms, 189 three-phonon q-points): 8.1 min on 16 vCPUs (AMD EPYC).", "Together these used 34 vCPU-hours and 46 s of an H100."]}}